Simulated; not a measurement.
{"formula": "Bi2CmO4Br", "space_group": "P4/mmm", "property": "relaxed structure and formation energy", "method": {"name": "r²SCAN", "program": "dft", "known_error": "On compounds of Pa to Cm in our tests, with or without rVV10, it missed over 50 measured formation enthalpies by 0.07 to 0.08 eV per atom and 147 volumes by 2.2% on average."}, "notes": ["DFT took every step of the relaxation. No distortion of lower symmetry was looked for, except any that an order of spins or orbitals brings, so the crystal may be unstable against one.", "The values with spin–orbit coupling rest on a further run, with no atom moved and the spins started along c. All the others leave it out. With Pa to Cm we haven't tested the coupling's effect on the formation energy against measurement, and it can differ much between functionals and between programs.", "The hull is built from a list of measured and predicted phases of these elements, in the same method. Most of those were relaxed by a learned potential and then loosely by DFT, which in a few left the potential's cell as it was.", "In our tests the cohesive energies of Th to Cm missed by up to 1 eV per atom.", "Without spin–orbit coupling, which lowers free atoms of Tl, Pb, Bi and Po, the cohesive energy is too high.", "The density takes Cm's mass number as 247.", "Our list of phases has no other structure of this formula, so none was compared.", "Nearly all the compounds of Cm from which the hull is built are copies of like elements' compounds, so a missing competing phase is likelier than usual.", "Curium has no stable isotope, so this crystal is radioactive.", "Its gap is called direct or indirect in the zone of the magnetic cell, which is twice as large as the crystal's primitive cell and folds its bands.", "Its two gaps alone don't show whether spin–orbit coupling has inverted the bands.", "With spin–orbit coupling a gap in r²SCAN is usually too narrow, unless the bands are inverted, so it needn't be nearer the real one than the gap without.", "r²SCAN can choose the wrong magnetic order, or give one to a crystal that really has none."], "structure": {"cell": {"a": 3.932, "c": 9.347}, "sites": [["Bi", "2g", 0, 0, 0.2716], ["Cm", "1c", 0.5, 0.5, 0], ["O", "4i", 0, 0.5, 0.156], ["Br", "1d", 0.5, 0.5, 0.5]], "relaxed_in": "r²SCAN", "before_relaxation": {"source": "a guess, made by putting other elements into another crystal's structure, with its cell estimated from like compounds, by learned potentials and a fit to DFT's volumes", "space_group": "P4/mmm", "cell": {"a": 3.916, "c": 9.361}, "sites": [["Bi", "2g", 0, 0, 0.2701], ["Cm", "1c", 0.5, 0.5, 0], ["O", "4i", 0, 0.5, 0.1527], ["Br", "1d", 0.5, 0.5, 0.5]]}}, "values": {"formation_energy_eV_per_atom": -2.061, "energy_above_hull_meV_per_atom": 0, "cohesive_energy_eV_per_atom": 4.69, "band_gap_eV": 0.64, "gap_is_direct": true, "least_direct_gap_eV": 0.64, "density_g_per_cm3": 9.3, "volume_Å3_per_atom": 18.06, "magnetic_order": "antiferromagnetic", "kind_of_order_is_decided_in_this_method": true, "net_moment_μB_per_formula_unit": 0.0, "formation_energy_with_spin_orbit_eV_per_atom": -1.94, "band_gap_with_spin_orbit_eV": 0.23, "dimensions_of_bonding": 3, "is_polar": false, "nearest_neighbours_Å": {"Bi–O": 2.24, "Cm–O": 2.45, "Bi–Br": 3.51}, "neighbours": {"Bi": "4 O at 2.24 Å and 4 Br at 3.51 Å", "Cm": "8 O at 2.45 Å [CmO₈ cube]", "O": "2 Bi at 2.24 Å and 2 Cm at 2.45 Å", "Br": "8 Bi at 3.51 Å"}, "shortest_distances_of_other_pairs_Å": {"Bi–Cm": 3.76, "Bi–Bi": 3.93, "Cm–Cm": 3.93}, "lowest_mixture_of_other_formulas": [{"formula": "Bi4O5Br2", "space_group": "P2_1", "share_of_atoms": 0.688, "formation_energy_eV_per_atom": -1.297, "structure_is_from": "the Materials Project"}, {"formula": "Cm2O3", "space_group": "Ia-3", "share_of_atoms": 0.312, "formation_energy_eV_per_atom": -3.499, "structure_is_by_analogy": true}], "energy_above_that_mixture_meV_per_atom": -75}, "notes_on_the_results": {"notes": ["Through its 4 O and 4 Br, Bi shares faces with 5 Bi, edges with 4 Bi and 4 Cm, and corners with 8 Bi. Through its 8 O, Cm shares edges with 8 Bi and 4 Cm.", "The formation energy is relative to rhombohedral Bi, antiferromagnetic distorted double hcp Cm, O₂ molecules and solid Br₂.", "The relaxed crystal is itself among the listed phases, one built by analogy with a form of SmBi₂O₄Br.", "At its size, the gap in r²SCAN is typically 20 to 40% too narrow, by our tests, and can be under half the real one."]}, "run_times": {"relaxation_and_ground_state": ["r²SCAN single point, 11 runs (spin-polarised): from 13 s (8 atoms, 100 k-points, light settings) to 57 s (16 atoms, 64 k-points, light settings) on 4 vCPUs (Intel Xeon), summing to 5.6 min.", "r²SCAN relaxation (8 atoms, 128 k-points, spin-polarised, 8 steps): 2.0 min on 4 vCPUs (Intel Xeon).", "r²SCAN relaxation, 2 runs (spin-polarised): 26 s (8 atoms, 256 k-points, 2 steps) and 26 s (16 atoms, 128 k-points, 4 steps) on 16 vCPUs.", "r²SCAN single point with band energies (16 atoms, 128 k-points, bands at 58 k-points, spin-polarised): 62 s on 16 vCPUs (Intel Xeon).", "r²SCAN single point with band energies, 2 runs (16 atoms, spin-polarised): 58 s (75 k-points, bands at 7 k-points) and 92 s (128 k-points, bands at 3 k-points) on 4 vCPUs (Intel Xeon).", "r²SCAN+SOC single point with band energies, 2 runs (16 atoms, 75 k-points): 1.7 min (bands at 7 k-points) and 5.3 min (with a search for the band edges over many further k-points) on 16 vCPUs (Intel Xeon).", "Together these used 3.0 vCPU-hours."]}}